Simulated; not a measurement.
{"formula": "CaSe", "space_group": "Fm-3m", "property": "relaxed structure and ground state", "method": {"name": "vdW-DF-cx", "program": "VASP 6.6.1", "in_general": "The crystal is relaxed with density functional theory in VASP, a plane-wave PAW code, using vdW-DF-cx, a nonlocal van der Waals functional, with spin. DFT starts from a learned potential's guess (PET-MAD or PET-OMat) where that lies near the starting structure, and from the starting structure too where the guess goes far. A few collinear magnetic orders are tried wherever a moment survives, and the relaxation keeps the starting symmetry unless such an order lowers it. All this is at 0 K, for perfectly ordered crystals, without zero-point energy, spin–orbit coupling or a Hubbard U. VASP gives the energies, forces and stresses, and our own optimiser moves the atoms and the cell, with the stress corrected for the finite cutoff."}, "structure": {"cell": {"a": 5.885}, "sites": [["Ca", "4a", 0, 0, 0], ["Se", "4b", 0.5, 0.5, 0.5]], "relaxed_in": "vdW-DF-cx", "starting_structure": "a measured one from the Crystallography Open Database", "before_relaxation": {"space_group": "Fm-3m", "cell": {"a": 5.91}, "sites": [["Ca", "4a", 0, 0, 0], ["Se", "4b", 0.5, 0.5, 0.5]]}}, "values": {"volume_Å3_per_atom": 25.47, "density_g_per_cm3": 3.88, "formation_energy_eV_per_atom": -2.105, "band_gap_eV": 1.97, "least_direct_gap_eV": 2.93, "magnetic_order": "none"}, "measured": ["Measured at an unlisted temperature: a = 5.910 Å (Wyckoff, Crystal Structures, volume 1, 1963; COD 9008607). That cell is probably in the old kX units, and so may be 0.2% too short. The relaxed volume is 1.3% smaller."], "notes_on_the_results": {"notes": ["Relaxed CaSe: space group Fm-3m, 2 atoms in the primitive cell, 25.47 Å³ per atom, 3.88 g/cm³", "Neighbours: Ca has 6 Se at 2.94 Å [CaSe₆ octahedron]. Se has 6 Ca at 2.94 Å.", "Formation energy: −2.105 eV per atom, from fcc Ca (space group Fm-3m) and trigonal Se (space group P3_121).", "Magnetism: no moments survive from a start with parallel spins.", "Band gap (vdW-DF-cx): 1.97 eV, indirect, from Γ to X. The least direct gap is 2.93 eV, at X."]}, "run_times": {"this_calculation": ["The learned potential PET-MAD, first guess at the structure, which DFT may not use (2 atoms): 12 s on 4 vCPUs (Intel Xeon).", "VASP, vdW-DF-cx single point, 2 runs (2 atoms): 9 s (7×7×7 k-mesh) and 12 s (5×5×5 k-mesh, spin-polarised, light settings) on 16 vCPUs.", "The learned potential PET-OMat, finite-difference Hessian to precondition DFT's relaxation (2 atoms): 12 s on 4 vCPUs (AMD EPYC).", "VASP, vdW-DF-cx relaxation (2 atoms, 5×5×5 k-mesh, 3 steps): 18 s on 16 vCPUs (AMD EPYC).", "VASP, vdW-DF-cx single point with band energies (2 atoms, 6×6×6 k-mesh, bands at 52 k-points): 13 s on 16 vCPUs (AMD EPYC).", "Together these used 15 vCPU-minutes."]}}